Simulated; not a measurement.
{"formula": "NaTl2TmF6", "space_group": "C2/m", "property": "electric field gradients and quadrupole couplings", "method": {"name": "r²SCAN", "program": "our DFT code", "known_error": "In our tests on 74 crystals, 83 quadrupole couplings of various elements lay typically 10% from the measured ones, and within 25% four times in five, though small ones can be far off."}, "notes": ["The gradients are for atoms at rest. Vzz is the tensor's principal value of largest size. A coupling is the size of eQVzz/h, for the isotope's tabulated quadrupole moment Q (Stone, IAEA, INDC(NDS)-0833, 2021). A site's number counts its element's sites in the structure's order.", "Spin–orbit coupling is left out, which can move the gradients at and beside Tl. In our tests it moved some heavy elements' by next to nothing, and Bi's in Bi₂Se₃ by over half.", "We haven't compared a gradient at Tl with measurement, so the known error doesn't cover it.", "Any hyperfine field from the 4f moments of Tm is left out.", "The remaining notes are on the crystal's structure and ground state.", "Tm is calculated as trivalent, with its 4f electrons held in the core, so their moment and levels are left out. Its PAW file is pslibrary's, regenerated with an added f projector that was set by agreement with VASP.", "Tm's empty 4f level may really lie below the conduction band, and narrow the gap.", "The gap in r²SCAN is usually too narrow, unless a real 4f level lies inside it.", "With spin–orbit coupling a gap in r²SCAN is usually too narrow, so it needn't be nearer the real one than the gap without.", "The ground state's values with spin–orbit coupling are our DFT code's without it, plus the changes that VASP finds in r²SCAN, since our DFT code can't add it with our PAW files that hold 4f electrons in the core."], "caution": "Some of these results are doubtful; see the notes after them.", "structure": {"cell": {"a": 10.698, "b": 6.167, "c": 6.212, "beta": 125.47}, "sites": [["Na", "2a", 0, 0, 0], ["Tl", "4i", 0.2498, 0, 0.7454], ["Tm", "2d", 0, 0.5, 0.5], ["F", "4i", 0.2584, 0, 0.2114], ["F", "8j", 0.026, 0.2571, 0.2857]], "relaxed_in": "r²SCAN", "starting_structure": "a calculated one from the Alexandria database"}, "values": {"sites": {"Na": {"Vzz_1e21_V_per_m2": 0.109, "asymmetry": 0.47, "Vzz_axis": "along b", "isotope": "23Na", "quadrupole_coupling_size_MHz": 0.273, "highest_NQR_line_MHz": 0.141}, "Tl": {"Vzz_1e21_V_per_m2": -1.92, "asymmetry": 0.26}, "Tm": {"Vzz_1e21_V_per_m2": null}, "F1": {"Vzz_1e21_V_per_m2": 0.121, "asymmetry": 0.93}, "F2": {"Vzz_1e21_V_per_m2": -0.21, "asymmetry": 0.76}}}, "ground_state": {"method": "r²SCAN", "program": "our DFT code", "energy_above_hull_meV_per_atom": 20, "magnetic_order_without_4f_moments": "none"}, "notes_on_the_results": {"notes": ["In 10²¹ V/m², Vzz comes out as −1.56 (asymmetry 0.32) at Tm. That isn't given as a value, since the 4f electrons are frozen as a round shell, which leaves out their own gradient.", "Where the asymmetry is near 1, Vzz's sign and axis say little.", "The remaining notes are on the crystal's structure and ground state.", "The crystal's relaxation began in space group P2_1/c with 20 atoms in the primitive cell, and ended within 0.03 Å of the higher symmetry of space group C2/m.", "The ground state's band edges weren't searched for again with spin–orbit coupling, so its gap with that may be too wide."]}, "run_times": {"this_property": ["Our DFT code, r²SCAN single point with electric field gradients (10 atoms, 6×6×6 k-mesh): 15 s on 4 vCPUs (Intel Xeon)."]}}